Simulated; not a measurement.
{"formula": "Ba2MgAg4Al3", "space_group": "P-4m2", "property": "plasma frequency and Fermi velocity", "method": {"name": "r²SCAN", "program": "The DFT code and BoltzTraP2 26.3.1", "known_error": "In our tests on 28 metals, its plasma frequencies missed the measured ones by 13% in the median and were mostly too high, most of all in the magnets Fe and FeSn, at 1.7 and 2.6 times the measured."}, "notes": ["BoltzTraP2 interpolated the bands from 1365 irreducible k-points. The sums over the Fermi surface are at 300 K, without spin–orbit coupling. The plasma frequency is Drude's, unscreened. All electrons are taken to have one mean free path λ, which isn't calculated. Correlations that make electrons heavier are left out."], "structure": {"cell": {"a": 4.787, "c": 10.607}, "sites": [["Ba", "2g", 0, 0.5, 0.2554], ["Mg", "1a", 0, 0, 0], ["Ag", "1c", 0.5, 0.5, 0.5], ["Ag", "1d", 0, 0, 0.5], ["Ag", "2g", 0, 0.5, 0.8684], ["Al", "1b", 0.5, 0.5, 0], ["Al", "2g", 0, 0.5, 0.6146]], "relaxed_in": "r²SCAN", "starting_structure": "a calculated one from the Alexandria database"}, "values": {"plasma_frequency_eV": 4.0, "rms_fermi_velocity_1e5_m_per_s": 4.52, "resistivity_times_mean_free_path_1e-16_ohm_m2": 16.3, "lowest_plasma_frequency_eV": 3.86, "highest_plasma_frequency_eV": 4.06, "resistivity_times_mean_free_path_along_best_axis_1e-16_ohm_m2": 14.5, "resistivity_times_mean_free_path_along_worst_axis_1e-16_ohm_m2": 21.7}, "ground_state": {"method": "r²SCAN", "program": "dft", "energy_above_hull_meV_per_atom": 73, "magnetic_order": "none"}, "notes_on_the_results": {"notes": ["The plasma frequency is 4.06 eV in the ab plane and 3.86 along c, with a root mean square of 4.00. On their own k-mesh, these sums have 0.73 states per eV and atom at the Fermi level.", "The resistivity times λ is 14.5 × 10⁻¹⁶ Ω m² in the ab plane and 21.7 along c, with a harmonic mean of 16.3."]}, "run_times": {"this_property": ["r²SCAN single point with band energies (10 atoms, 192 k-points, bands at 40 k-points): 26 s on 4 vCPUs (AMD EPYC).", "r²SCAN single point with band energies, 9 runs (10 atoms, 192 k-points): from 14 s (bands at 105 k-points) to 30 s (bands at 682 k-points) on 16 vCPUs (AMD EPYC), summing to 3.6 min.", "BoltzTraP2, band interpolation and Boltzmann transport, 5 runs (10 atoms, 8 bands): from 5 s (40 irreducible k-points) to 16 s (1,365 irreducible k-points) on 4 vCPUs, summing to 40 s.", "Together these used 61 vCPU-minutes."]}}